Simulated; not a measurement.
{"formula": "WNi6Cu", "space_group": "P4/mmm", "property": "plasma frequency and Fermi velocity", "method": {"name": "r²SCAN", "program": "The DFT code and BoltzTraP2 26.3.1", "known_error": "In our tests on 28 metals, its plasma frequencies missed the measured ones by 13% in the median and were mostly too high, most of all in the magnets Fe and FeSn, at 1.7 and 2.6 times the measured."}, "notes": ["BoltzTraP2 interpolated the bands from 525 irreducible k-points. The sums over the Fermi surface are at 300 K, without spin–orbit coupling. The plasma frequency is Drude's, unscreened. All electrons are taken to have one mean free path λ, which isn't calculated. Correlations that make electrons heavier are left out.", "These are the figures of the magnetic order that is given, and can change much with that order."], "caution": "The crystal's structure or ground state is in some doubt; see the notes after the results.", "structure": {"cell": {"a": 3.573, "c": 6.972}, "sites": [["W", "1a", 0, 0, 0], ["Ni", "1c", 0.5, 0.5, 0], ["Ni", "1d", 0.5, 0.5, 0.5], ["Ni", "4i", 0, 0.5, 0.251], ["Cu", "1b", 0, 0, 0.5]], "relaxed_in": "r²SCAN", "starting_structure": "a calculated one from the Alexandria database"}, "values": {"plasma_frequency_eV": 2.89, "rms_fermi_velocity_1e5_m_per_s": 2.46, "resistivity_times_mean_free_path_1e-16_ohm_m2": 17.2, "lowest_plasma_frequency_eV": 2.16, "highest_plasma_frequency_eV": 3.19, "resistivity_times_mean_free_path_along_best_axis_1e-16_ohm_m2": 15.1, "resistivity_times_mean_free_path_along_worst_axis_1e-16_ohm_m2": 23.8, "spin_polarisation_of_current_percent": -13}, "ground_state": {"method": "r²SCAN", "program": "dft", "energy_above_hull_meV_per_atom": 12, "magnetic_order": "ferromagnetic"}, "notes_on_the_results": {"notes": ["The plasma frequency is 3.19 eV in the ab plane and 2.16 along c, with a root mean square of 2.89.", "The resistivity times λ is 15.1 × 10⁻¹⁶ Ω m² in the ab plane and 23.8 along c, with a harmonic mean of 17.2.", "The mean plasma frequency is 1.90 eV for the majority spin and 2.17 eV for the minority spin, which add in squares. In these sums the two spins have 0.12 and 0.46 states per eV and atom, with root-mean-square velocities of 3.53 and 2.09 × 10⁵ m/s. With one relaxation time, the current's spin polarisation is 13%, in favour of the minority spin.", "The remaining notes are on the crystal's structure and ground state.", "DFT often gives a metal weak moments that the real one lacks, so this one's may not be real."]}, "run_times": {"this_property": ["r²SCAN single point with band energies, 6 runs (8 atoms, 968 k-points, spin-polarised): from 14 s (bands at 90 k-points) to 26 s (bands at 263 k-points) on 16 vCPUs, summing to 2.0 min.", "BoltzTraP2, band interpolation and Boltzmann transport, 3 runs (8 atoms): from 6 s (17 bands, 90 irreducible k-points) to 8 s (18 bands, 525 irreducible k-points) on 4 vCPUs (Intel Xeon), summing to 21 s.", "Together these used 33 vCPU-minutes."]}}